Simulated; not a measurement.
{"formula": "CrMnGaC", "space_group": "R3m", "property": "magnetic ground state among collinear orders", "method": {"name": "r²SCAN", "program": "dft", "known_error": "On metals of V to Ni other than oxides and halides in our tests, it told rightly whether a magnet has a net moment or is an antiferromagnet in 82 of 96, made strong magnets' net moments 14% too large on average, and gave moments to 13 of 22 that have no magnetic order. Its competing phases and elements may have used any of our builds. Put on one zero, their energies agreed within 0.13 meV per atom in nine of ten, but about one magnetic run in fifty ended in another state."}, "notes": ["The moments are spins alone, and a site's is that within a sphere whose radius is about 0.4 of its atom's shortest bond.", "r²SCAN puts the magnetic metals Cr, Fe and Co too low in energy beside many of their compounds, so one that has been made can seem unstable, most of all where that element is among its competing phases.", "Plain r²SCAN's moments in the antiferromagnetic metals that we tested were about right where the measured ones are large, but 1 to 2 μB too high where those are about 2 μB or less. Plain r²SCAN also gives moments, small or large, to many metals that have no magnetic order."], "caution": "Some of these results are doubtful; see the notes after them.", "structure": {"cell": {"a": 2.91, "c": 18.644}, "sites": [["Cr", "3a", 0, 0, 0], ["Mn", "3a", 0, 0, 0.2204], ["Ga", "3a", 0, 0, 0.7762], ["C", "3a", 0, 0, 0.6131]], "relaxed_in": "r²SCAN", "starting_structure": "a calculated one from the Alexandria database"}, "values": {"magnetic_order": "antiferromagnetic", "kind_of_order_is_decided_in_this_method": false, "net_moment_μB_per_formula_unit": 0.0, "site_moments_μB": {"Cr": [0.84, -0.84], "Mn": [2.64, -2.64], "Ga": [0.08, -0.08], "C": [0.08, -0.08]}, "list_of_orders": [{"order": "spins opposed in none of the Cr–Mn pairs at 2.75 Å, none at 3.97 Å and all at 4.13 Å (1.4 μB on Cr)", "energy_meV_per_magnetic_atom": -1.5}, {"order": "the ground state's order (spins opposed in all of the Cr–Mn pairs at 2.75 Å, all at 3.97 Å and none at 4.13 Å)", "energy_meV_per_magnetic_atom": -1.5}, {"order": "parallel spins (1.4 μB on Cr)", "energy_meV_per_magnetic_atom": 0}, {"order": "spins opposed in half of the Cr–Mn pairs at 2.75 Å, half at 3.97 Å and half at 4.13 Å", "energy_meV_per_magnetic_atom": 1.6}]}, "ground_state": {"method": "r²SCAN", "program": "dft", "energy_above_hull_meV_per_atom": 38}, "notes_on_the_results": {"notes": ["By their coarse meshes of k-points, the list's energies can be several meV off.", "The magnetic order is undecided, since the lowest states are too close to rank with confidence. One of them has a net moment of 2.0 μB per formula unit, and the values are for another. Spins are opposed in all of the Cr–Mn pairs at 2.69 Å and in none of the Cr–Cr pairs at 2.91 Å. The spins form (001) layers 2.1 to 4.1 Å apart, two up and two down.", "This is the lowest state found from 17 collinear starts. The list's distances and energies, per Cr or Mn atom, are from rougher runs with fewer k-points, on the structure relaxed from parallel spins. With the two compared states relaxed and with the full k-points, this state lies 2.9 meV per Cr or Mn atom below the state whose large Mn spins are parallel. The order that is lowest in the list ends 11.7 meV per Cr or Mn atom above this one. The list leaves out further states, from +2.1 up."]}}